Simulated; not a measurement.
{"formula": "KHgRuBr6", "space_group": "P312", "property": "magnetic ordering temperature, exchange couplings and magnons", "method": {"name": "r²SCAN+rVV10 fit to collinear orders' energies, with a classical Monte Carlo", "program": "The DFT code and UppASD 6.0.2", "known_error": "On insulators in our tests, it came within a quarter of the measured ordering temperature for 8 of 17, and was mostly too high."}, "notes": ["These values belong to the calculated collinear order, which may well not be the real one, and another order would have others.", "The couplings are from the energies of collinear orders, with the relaxed crystal held. 10 runs were made, in cells of up to 36 atoms. The k-meshes have 18 to 48 points.", "The model leaves out anisotropy, which can hold a collinear order against a small gain.", "The Curie–Weiss temperature is much rougher than an ordering temperature, and can have the wrong sign where couplings compete.", "A coupling's neighbours are the number of such pairs that an atom of its first site has, on average.", "With the same couplings, quantum spins S would have mean-field and Curie–Weiss temperatures (S + 1)/S times as large as these classical ones.", "The values leave out spin–orbit coupling.", "The remaining notes are on the crystal's structure and ground state.", "Without a U, the gap in r²SCAN+rVV10 of a compound with moments on an open d shell can be several times too narrow.", "The magnetic orders were compared without spin–orbit coupling, which is strong on Ru, and can change which is lowest.", "r²SCAN+rVV10 can choose the wrong magnetic order, or give one to a crystal that really has none."], "caution": "Some of these results are doubtful; see the notes after them.", "structure": {"cell": {"a": 6.978, "c": 6.809}, "sites": [["K", "1a", 0, 0, 0], ["Hg", "1d", "1/3", "2/3", 0.5], ["Ru", "1f", "2/3", "1/3", 0.5], ["Br", "6l", 0.3782, 0.0344, 0.2881]], "relaxed_in": "r²SCAN+rVV10", "starting_structure": "a calculated one from the Alexandria database"}, "values": {"neel_temperature_K": null, "mean_field_temperature_K": null, "curie_weiss_temperature_K": -15, "model_keeps_the_order": false, "magnon_bandwidth_meV": null, "mean_spins_with_what_they_induce_μB": {"Ru": 1.0}, "chief_couplings": [{"pair": "Ru–Ru", "distance_Å": 6.81, "neighbours": 2, "spins": "opposed", "J_meV": -0.9}, {"pair": "Ru–Ru", "distance_Å": 6.98, "neighbours": 6, "spins": "67% opposed", "J_meV": -0.37}]}, "ground_state": {"method": "r²SCAN+rVV10", "program": "dft", "energy_above_hull_meV_per_atom": 54, "magnetic_order": "antiferromagnetic"}, "notes_on_the_results": {"notes": ["They are fitted to E = −Σ J e·e over pairs of unit vectors, so a positive J favours parallel spins. There are 2 couplings, out to 7.0 Å, which take in those of longer bonds. The fit misses the energies by 0.08 meV per spin, where those energies span 3.3 meV per spin. So large a misfit could hide weak couplings that matter, so the results are rough.", "All of one atom's couplings add up to: Ru +2.53 meV. In such a sum each counts as positive where it favours this order. In the model, parallel spins lie 3.3 meV per spin above this order, with the structure held.", "Cooled in UppASD, the model ends in a spiral or canted state, 0.18 meV per spin below this order. That gain is 12.7% of the cooled state's energy. In that state the Ru–Ru pairs at 6.98 Å that are parallel in this order have a mean cosine of −0.50, and the Ru–Ru pairs at 6.98 Å that are opposed in this order have a mean cosine of −0.50.", "In a classical Monte Carlo (UppASD) the cooled state orders at 6.2 K, against 11 K in mean field. Since that state isn't the collinear order that was calculated, neither of its temperatures is given as a value."]}, "run_times": {"this_property": ["r²SCAN+rVV10 single point, 10 runs (spin-polarised): from 9 s (18 atoms, 48 k-points) to 99 s (36 atoms, 18 k-points) on 16 vCPUs, summing to 6.8 min.", "UppASD, classical Heisenberg Monte Carlo temperature scan with the model's ground state (2 spins and 8 couplings per cell, supercells of some thousands of spins): 29 s on 16 vCPUs (AMD EPYC).", "Together these used 2.0 vCPU-hours."]}}